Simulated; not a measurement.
{"formula": "Ni5Ir2Ga", "space_group": "Fmmm", "property": "plasma frequency and Fermi velocity", "method": {"name": "r²SCAN", "program": "The DFT code and BoltzTraP2 26.3.1", "known_error": "In our tests on 28 metals, its plasma frequencies missed the measured ones by 13% in the median and were mostly too high, most of all in the magnets Fe and FeSn, at 1.7 and 2.6 times the measured."}, "notes": ["BoltzTraP2 interpolated the bands from 2533 irreducible k-points. The sums over the Fermi surface are at 300 K, without spin–orbit coupling. The plasma frequency is Drude's, unscreened. All electrons are taken to have one mean free path λ, which isn't calculated. Correlations that make electrons heavier are left out.", "These are the figures of the magnetic order that is given, and can change much with that order.", "The remaining notes are on the crystal's structure and ground state.", "r²SCAN can give a metal moments that are too large, or that the real one lacks, and can choose the wrong order."], "structure": {"cell": {"a": 5.2, "b": 7.241, "c": 10.189}, "sites": [["Ni", "4a", 0, 0, 0], ["Ni", "16j", 0.25, 0.25, 0.124], ["Ir", "8i", 0, 0, 0.2451], ["Ga", "4b", 0, 0, 0.5]], "relaxed_in": "r²SCAN", "starting_structure": "a calculated one from the Alexandria database"}, "values": {"plasma_frequency_eV": 4.36, "rms_fermi_velocity_1e5_m_per_s": 2.87, "resistivity_times_mean_free_path_1e-16_ohm_m2": 9.16, "lowest_plasma_frequency_eV": 4.03, "highest_plasma_frequency_eV": 4.74, "resistivity_times_mean_free_path_along_best_axis_1e-16_ohm_m2": 7.88, "resistivity_times_mean_free_path_along_worst_axis_1e-16_ohm_m2": 10.0, "spin_polarisation_of_current_percent": 33}, "ground_state": {"method": "r²SCAN", "program": "dft", "energy_above_hull_meV_per_atom": 63, "magnetic_order": "ferromagnetic"}, "notes_on_the_results": {"notes": ["The plasma frequency is 4.74 eV along a, 4.29 along c and 4.03 along b, with a root mean square of 4.36.", "The resistivity times λ is 7.88 × 10⁻¹⁶ Ω m² along a, 9.95 along c and 10.0 along b, with a harmonic mean of 9.16.", "The mean plasma frequency is 3.55 eV for the majority spin and 2.53 eV for the minority spin, which add in squares. In these sums the two spins have 0.40 and 0.66 states per eV and atom, with root-mean-square velocities of 3.82 and 2.11 × 10⁵ m/s. With one relaxation time, the current's spin polarisation is 33%, in favour of the majority spin."]}, "run_times": {"this_property": ["r²SCAN single point with band energies, 12 runs (8 atoms, 1,024 k-points, spin-polarised): from 18 s (bands at 175 k-points) to 38 s (bands at 484 k-points) on 16 vCPUs (AMD EPYC), summing to 5.3 min.", "BoltzTraP2, band interpolation and Boltzmann transport, 4 runs (8 atoms, 17 bands): from 17 s (408 irreducible k-points) to 51 s (2,533 irreducible k-points) on 4 vCPUs (AMD EPYC), summing to 1.9 min.", "Together these used 93 vCPU-minutes."]}}